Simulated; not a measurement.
{"material": "amorphous Hf₆₈Ta₃₂ oxide", "nominal_atomic_percent": {"Hf": 21.52, "O": 68.35, "Ta": 10.13}, "how_its_cells_were_made": "The learned potential PET-MAD-S 1.6 cooled 6 melts of about 99 atoms (starting temperature 4400 to 4500 K) at 97 to 99 K/ps, with its pressure corrected to DFT's, to 45% of their starting temperature, and then to 300 K in a few ps. VASP, in r²SCAN+rVV10 without spin, then relaxed each glass's atoms and volume at 0 K. Springs kept the hot anions from pairing. So fast a quench leaves more disorder than a real glass has, and the composition may really crystallise or unmix.", "cell": "Number 1 of 6. One cell's values scatter about the glass's.", "atoms_in_the_cell": {"Hf": 21, "O": 67, "Ta": 10}, "structure": {"method": "A learned potential's quench, last relaxed in r²SCAN+rVV10 by our DFT code.", "cubic_cell_side_angstrom": 10.613, "positions_angstrom": {"Hf": [[10.47, 0.6, 9.43], [7.76, 9.98, 0.82], [10.09, 10.15, 6.47], [4.28, 5.36, 5.25], [4.37, 0.22, 2.53], [4.85, 9.63, 10.15], [2.77, 1.81, 10.16], [1.0, 1.17, 4.34], [4.31, 1.87, 5.3], [1.13, 8.09, 9.29], [6.28, 6.28, 0.52], [3.14, 7.21, 2.67], [7.54, 0.08, 4.24], [10.02, 6.06, 6.42], [4.94, 3.93, 7.94], [7.04, 1.1, 7.94], [10.1, 2.51, 1.12], [3.97, 6.88, 8.84], [7.83, 4.02, 5.53], [8.62, 7.01, 9.12], [1.68, 2.98, 7.14]], "O": [[3.22, 7.15, 4.77], [10.32, 6.77, 10.49], [3.81, 8.98, 2.77], [7.89, 5.36, 10.11], [8.27, 6.22, 5.2], [6.04, 4.52, 6.25], [3.91, 0.43, 8.77], [5.7, 7.0, 5.62], [3.59, 3.62, 6.27], [9.81, 4.3, 5.04], [0.99, 1.37, 0.41], [1.22, 8.04, 3.37], [3.0, 1.15, 3.76], [0.88, 9.89, 8.07], [1.61, 3.02, 5.01], [2.97, 2.97, 1.2], [5.85, 9.83, 1.35], [7.77, 7.94, 7.47], [7.56, 8.09, 10.38], [2.31, 8.02, 7.15], [0.55, 5.49, 2.41], [7.08, 8.67, 4.43], [1.35, 1.72, 8.68], [9.11, 0.77, 0.39], [7.55, 0.85, 2.41], [1.52, 9.91, 5.43], [2.8, 4.85, 3.65], [6.55, 2.97, 9.14], [5.27, 2.17, 1.95], [1.74, 7.76, 1.03], [3.28, 3.28, 8.83], [7.18, 4.64, 3.66], [0.2, 2.71, 3.0], [0.26, 1.41, 6.29], [5.36, 8.33, 8.29], [9.52, 2.66, 9.53], [5.75, 4.52, 1.43], [8.24, 3.27, 1.47], [10.32, 7.29, 8.09], [1.01, 6.03, 5.16], [9.51, 0.08, 4.63], [7.08, 10.37, 6.37], [9.11, 9.01, 2.06], [3.12, 5.57, 1.28], [8.99, 0.2, 8.07], [3.04, 8.84, 9.28], [2.12, 6.26, 9.48], [3.97, 5.76, 7.23], [4.43, 9.59, 6.34], [5.32, 5.45, 9.37], [4.78, 7.59, 0.19], [5.51, 0.57, 4.23], [3.62, 0.27, 0.62], [8.53, 5.28, 7.68], [8.16, 2.76, 7.22], [5.49, 1.94, 6.98], [2.84, 1.15, 6.51], [5.02, 6.19, 3.32], [7.3, 6.93, 2.14], [0.79, 10.6, 2.61], [0.17, 9.44, 10.51], [10.32, 8.12, 5.8], [7.52, 2.29, 4.47], [6.61, 0.02, 9.6], [0.53, 4.02, 0.24], [4.84, 3.48, 4.0], [0.56, 4.56, 7.33]], "Ta": [[1.59, 7.99, 5.32], [0.8, 4.44, 3.98], [6.91, 6.73, 3.93], [4.06, 4.02, 2.22], [8.23, 3.79, 8.92], [1.17, 5.7, 0.55], [0.34, 9.02, 1.88], [6.89, 2.9, 2.67], [2.97, 10.05, 7.4], [6.24, 8.56, 6.57]]}}, "density": {"method": "The volume that VASP's r²SCAN+rVV10 gave after the learned potential's quench.", "known_error": "It was 4% from the measured density (root mean square) in 45 oxide glasses and dense films.", "g_per_cm3": 9.21}, "thermal_conductivity": {"method": "Calculated by the harmonic theory of Allen and Feldman, in r²SCAN+rVV10 without spin, by our plane-wave PAW DFT code. That relaxed the cell's atoms again at its volume, to 0.003 eV/Å, and found its force constants by perturbation theory, at 500 eV and Γ. They were interpolated to 4×4×4 wavevectors, with the long-ranged forces of the Born charges. A mode's diffusivity sums its couplings to the others by the heat flux, and we gave that sum's delta function a Gaussian's standard deviation of 1.1 meV, which is four spacings of the lower half of the modes. The modes have Bose–Einstein statistics, and the structure is frozen at every temperature. Anharmonicity, the long free paths of sound waves, any electrons' heat and a film's interfaces are left out.", "known_error": "It usually reads low, and it failed its check on films. For about 55 bulk oxide glasses at room temperature, it gave a median 0.8 of the measured value, and 0.65 to 1.1 for eight in ten. About a quarter of those were measured as diffusivities, which we multiplied by our own heat capacities. For 19 oxide and nitride films the median was 0.8 too, but that range was 0.5 to 1.6, and it predicted the changes between one laboratory's films no better than assuming none. In–Zn and In–Ga–Zn oxides read 0.45 to 0.75, and no oxide of Hf or Zr could be checked. Other temperatures are nearly unchecked, and the cold values can be much lower still, as Si₃N₄'s was at 100 K.", "at_300_k_w_per_m_k": 0.834, "along_x_y_and_z_at_300_k_w_per_m_k": [0.779, 0.88, 0.844], "by_temperature_w_per_m_k": {"100 K": 0.408, "150 K": 0.564, "200 K": 0.682, "250 K": 0.77, "300 K": 0.834, "400 K": 0.916, "500 K": 0.963, "600 K": 0.991}}, "dielectric_response": {"method": "Perturbation theory in r²SCAN+rVV10 by our DFT code, on a shifted 2×2×2 mesh, with the ions' part from the harmonic modes at Γ. One soft mode can dominate that part in a cell.", "known_error": "These weren't themselves checked against measurements. In 356 oxide cells both constants were a median 2% above those of a method in VASP, whose static constant erred by about 25% against measured oxides. That one was 1.6 to 1.8 times too high for five of nine films with much La or Zr, and only 0.4 to 0.6 of the four highest measured constants, those of Nb₂O₅, SrTa₂O₆, LaLuO₃ and a bismuth borate.", "electronic_dielectric_constant": 4.57, "static_dielectric_constant": 20.3, "mean_born_charges_e": {"Hf": 5.25, "O": -2.53, "Ta": 5.94}}, "run_times": ["r²SCAN+rVV10 relaxation, perturbation theory with a field and Allen–Feldman sums in our DFT code (98 atoms): 696 s on 16 vCPUs (AMD EPYC)."]}